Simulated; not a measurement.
{"formula": "Rb2BeSiO4", "space_group": "Fddd", "property": "band gap", "method": {"name": "HSE06, without phonons or spin–orbit coupling, but for the values that name the coupling", "program": "dft"}, "caution": "The crystal's structure or ground state is in some doubt; see the notes after the results.", "values": {"band_gap_eV": 6.11, "gap_type": "direct", "valence_top_at": "Γ", "conduction_bottom_at": "Γ", "least_direct_gap_eV": 6.11, "band_gap_with_spin_orbit_eV": 6.11}, "structure": {"origin_choice": 2, "cell": {"a": 4.434, "b": 11.487, "c": 20.181}, "sites": [["Rb", "16g", 0.125, 0.125, 0.2969], ["Be", "8a", 0.125, 0.125, 0.125], ["Si", "8b", 0.125, 0.125, 0.625], ["O", "32h", 0.1221, 0.2987, 0.8332]], "relaxed_in": "r²SCAN", "starting_structure": "a calculated one from the Alexandria database"}, "ground_state": {"method": "r²SCAN", "program": "dft", "energy_above_hull_meV_per_atom": 54, "band_gap_eV": 5.14, "magnetic_order": "none"}, "notes_on_the_results": {"notes": ["Spin–orbit coupling doesn't change the gap in r²SCAN on this structure, and so is taken not to change HSE06's.", "The remaining notes are on the crystal's structure and ground state.", "The crystal lies 54 meV per atom above another structure of this formula, one from our own calculations in space group Cmc2_1."], "on_the_method": {"known_error": "In our tests on 19 crystals other than halides to which it gave over 6 eV, HSE06 missed the measured gap, mostly an edge of absorption, by 0.65 eV on average, and was usually too narrow."}}, "run_times": {"this_property": ["HSE06 single point with band energies (16 atoms, 30 k-points, bands at 4 k-points): 7 s on 16 vCPUs (AMD EPYC).", "r²SCAN+SOC single point with band energies (16 atoms, 48 k-points, with a search for the band edges over many further k-points): 25 s on 16 vCPUs (Intel Xeon).", "Together these used 8.5 vCPU-minutes.", "Of these, the runs added for a study of the band edges with spin–orbit coupling (methods run: r²SCAN+SOC) used 6.7 vCPU-minutes.", "A calculation may also rest on runs that weren't added for it."]}}